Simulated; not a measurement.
{"formula": "ZnIn2Te4", "space_group": "I-4", "property": "relaxed structure and ground state", "method": {"name": "LAK", "program": "VASP 6.6.1", "in_general": "The crystal is relaxed with density functional theory in VASP, a plane-wave PAW code, using LAK, a meta-GGA functional, with spin. DFT starts from a learned potential's guess (PET-MAD or PET-OMat) where that lies near the starting structure, and from the starting structure too where the guess goes far. A few collinear magnetic orders are tried wherever a moment survives, and the relaxation keeps the starting symmetry unless such an order lowers it. All this is at 0 K, for perfectly ordered crystals, without zero-point energy, spin–orbit coupling, a Hubbard U or long-range dispersion forces. VASP gives the energies, forces and stresses, and our own optimiser moves the atoms and the cell, with the stress corrected for the finite cutoff.", "caveats": ["Spin–orbit coupling, which is left out, may narrow this gap. In our tests on 257 tellurides, pooled over methods from PBE and r²SCAN to hybrids and G₀W₀, it took 0.2 eV off the gap in the median, and up to 0.6."]}, "values": {"volume_Å3_per_atom": 36.51, "density_g_per_cm3": 5.23, "formation_energy_eV_per_atom": -0.547, "band_gap_eV": 1.34, "least_direct_gap_eV": 1.34, "magnetic_order": "none"}, "structure": {"cell": {"a": 6.327, "c": 12.768}, "sites": [["Zn", "2a", 0, 0, 0], ["In", "2b", 0, 0, 0.5], ["In", "2c", 0, 0.5, 0.25], ["Te", "8g", 0.219, 0.2605, 0.8698]], "relaxed_in": "LAK", "starting_structure": "a calculated one from the Materials Project", "before_relaxation": {"space_group": "I-4", "cell": {"a": 6.209, "c": 12.495}, "sites": [["Zn", "2a", 0, 0, 0], ["In", "2b", 0, 0, 0.5], ["In", "2c", 0, 0.5, 0.25], ["Te", "8g", 0.2169, 0.2617, 0.8691]]}}, "notes_on_the_results": {"notes": ["Relaxed ZnIn₂Te₄: space group I-4, 7 atoms in the primitive cell, 36.51 Å³ per atom, 5.23 g/cm³", "Neighbours: Zn has 4 Te at 2.72 Å [ZnTe₄ tetrahedron, angles 105 to 112°]. In1 has 4 Te at 2.87 Å [InTe₄ tetrahedron]. In2 has 4 Te at 2.87 Å [InTe₄ tetrahedron, angles 107 to 116°]. Te has 1 Zn at 2.72 Å and 2 In at 2.87 Å.", "Formation energy: −0.547 eV per atom, from hcp Zn (space group P6_3/mmc), tetragonal In (space group I4/mmm) and trigonal Te (space group P3_121).", "Magnetism: no moments survive from a start with parallel spins.", "Band gap (LAK): 1.34 eV, direct, at Γ. Spin–orbit coupling, which is left out, may narrow this gap. In our tests on 257 tellurides, pooled over methods from PBE and r²SCAN to hybrids and G₀W₀, it took 0.2 eV off the gap in the median, and up to 0.6."]}, "run_times": {"this_calculation": ["VASP, LAK single point (7 atoms, 3×3×3 k-mesh, spin-polarised, light settings): 2.6 min on 4 vCPUs (AMD EPYC).", "The learned potential PET-OMat, finite-difference Hessian to precondition DFT's relaxation, 3 runs (7 atoms): 7 to 19 s each on 4 vCPUs, summing to 40 s.", "VASP, LAK relaxation, 2 runs (7 atoms): 6.2 min (16 k-points, 3 steps) and 7.4 min (3×3×3 k-mesh, 4 steps) on 4 vCPUs (AMD EPYC).", "VASP, LAK relaxation (7 atoms, 75 k-points, 4 steps): 3.6 min on 16 vCPUs (AMD EPYC).", "VASP, LAK single point with band energies (7 atoms, 36 k-points, bands at 62 k-points): 8.9 min on 4 vCPUs (AMD EPYC).", "Together these used 2.7 vCPU-hours."]}}